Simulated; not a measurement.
{"formula": "SrAl4O7", "space_group": "Pmn2_1", "property": "Seebeck coefficient against doping and temperature", "of": {"carriers": "holes"}, "method": {"name": "Boltzmann equation at a constant relaxation time, on r²SCAN's bands with spin–orbit coupling", "program": "The DFT code and BoltzTraP2 26.3.1", "known_error": "In our only tests with gaps over 1 eV in r²SCAN, on three oxides and TiCoSb, whose gaps reach 2.2 eV, it fell short of all 14 measured coefficients, typically by a third. Our checks add no k-points between the lines that a note describes, so a value can occasionally be off by several times what they show, above all where many bands cross near an edge, as in a supercell."}, "notes": ["Each mass is that of one parabolic band with as many holes and the same conductivity or Seebeck coefficient.", "The values without an axis are for grains of all orientations side by side.", "While one sign of carrier conducts, the coefficient depends on how the relaxation time changes with energy, and not on its length. The second set of values has scattering in proportion to the density of states, which in doped crystals missed measurements by more, nearly always falling short, and sometimes had the wrong sign.", "Doping only moves the Fermi level in the static crystal's bands, which is crude at 10²¹ per cm³. Phonon drag and polarons are left out, and whether the crystal can be so doped or so heated isn't calculated.", "The remaining notes are on the crystal's structure and ground state.", "The gap in r²SCAN is typically 20 to 30% too narrow, by our tests."], "caution": "Some of these results are doubtful; see the notes after them.", "structure": {"cell": {"a": 12.759, "b": 5.13, "c": 4.879}, "sites": [["Sr", "2a", 0, 0.1382, 0], ["Al", "4b", 0.1186, 0.6739, 0.4429], ["Al", "4b", 0.249, 0.1751, 0.4315], ["O", "2a", 0, 0.794, 0.327], ["O", "4b", 0.1312, 0.7431, 0.7907], ["O", "4b", 0.1349, 0.3459, 0.3608], ["O", "4b", 0.2235, 0.8589, 0.2882]], "relaxed_in": "r²SCAN", "starting_structure": "a calculated one from the Alexandria database"}, "values": {"net_doping_per_cm3": [1e+18, 1e+19, 1e+20, 1e+21], "seebeck_coefficient_microvolt_per_K": {"300 K": [741, 542, 344, 152], "600 K": [810, 611, 413, 217], "900 K": [852, 653, 455, 258]}, "seebeck_coefficient_with_scattering_by_density_of_states_microvolt_per_K": {"300 K": [699, 501, 303, 111], "600 K": [784, 586, 388, 195], "900 K": [841, 643, 445, 251]}, "seebeck_coefficient_by_axis_microvolt_per_K": {"a": {"300 K": [742, 544, 348, 168], "600 K": [828, 629, 431, 237], "900 K": [861, 663, 464, 266]}, "b": {"300 K": [736, 537, 339, 141], "600 K": [787, 588, 390, 190], "900 K": [823, 625, 426, 228]}, "c": {"300 K": [743, 544, 346, 151], "600 K": [813, 615, 417, 221], "900 K": [859, 660, 462, 266]}}, "conductivity_over_relaxation_time_1e18_per_ohm_m_s": {"300 K": [0.0033, 0.033, 0.32, 2.8], "600 K": [0.0019, 0.019, 0.19, 1.7], "900 K": [0.0014, 0.014, 0.14, 1.3]}, "conductivity_over_relaxation_time_by_axis_1e18_per_ohm_m_s": {"a": {"300 K": [0.0019, 0.019, 0.18, 1.5], "600 K": [0.0012, 0.012, 0.12, 1.1], "900 K": [0.00095, 0.0095, 0.094, 0.91]}, "b": {"300 K": [0.0027, 0.027, 0.27, 2.3], "600 K": [0.0014, 0.014, 0.14, 1.2], "900 K": [0.00091, 0.0091, 0.091, 0.83]}, "c": {"300 K": [0.0052, 0.052, 0.52, 4.5], "600 K": [0.0031, 0.031, 0.3, 2.8], "900 K": [0.0023, 0.023, 0.23, 2.2]}}, "fermi_level_below_the_valence_band_top_eV": {"300 K": [-0.17, -0.11, -0.05, 0.02], "600 K": [-0.4, -0.28, -0.16, -0.03], "900 K": [-0.64, -0.46, -0.28, -0.1]}, "conductivity_mass_in_electron_masses": {"300 K": [8.6, 8.6, 8.7, 10], "600 K": [15, 15, 15, 16], "900 K": [20, 20, 20, 22]}, "seebeck_mass_in_electron_masses": {"300 K": [6.8, 6.8, 6.7, 6.2], "600 K": [5.8, 5.8, 5.8, 5.6], "900 K": [5.3, 5.3, 5.3, 5.2]}, "highest_power_factor_over_relaxation_time_1e10_W_per_m_K2_s": {"300 K": 6.6, "600 K": 8.1, "900 K": 8.7}, "doping_at_that_power_factor_per_cm3": {"300 K": 7e+20, "600 K": 1e+21, "900 K": 1e+21}, "seebeck_coefficient_at_that_power_factor_microvolt_per_K": {"300 K": 183, "600 K": 217, "900 K": 258}, "gap_of_these_bands_eV": 4.78}, "ground_state": {"method": "r²SCAN", "program": "dft", "energy_above_hull_meV_per_atom": 81, "magnetic_order": "none"}, "notes_on_the_results": {"notes": ["The holes are so heavy that they may hop rather than move in bands, which the calculation assumes.", "The bands have a gap of 4.78 eV, against a gap of 4.79 eV without spin–orbit coupling.", "The sums count the calculated bands' states within 1.2 eV of the band edges, with BoltzTraP2's limit on the Fermi function's argument (fd._FD_XMAX) set to 60. For the second set, our script finds the mean squared velocity at each energy in bins of 0.005 meV, on up to eight randomly shifted k-meshes.", "BoltzTraP2 interpolated the bands from 468 k-points that symmetry leaves distinct, and misses further points near the edges by about 1 meV. The crystal's lattice planes lie up to 12.8 Å apart, so each k-point near a band edge was put on a line of 16 across the zone, at right angles to those planes. As a check, the sums were repeated with lines of half as many, and with a Fourier series that is smoother from one line to the next, each time with other random shifts. That changes the given tables of Seebeck coefficients and conductivities by 4% or less, with a coefficient's size taken as at least 86 μV/K and at most 500.", "The highest power factor is sought among the dopings of 10¹⁷ to 10²¹ per cm³ that give the coefficient the carriers' own sign, and leave the Fermi level within 0.5 eV of the gap. At 600 and 900 K it is still rising at one of those limits.", "The remaining notes are on the crystal's structure and ground state.", "Another structure of this formula, a measured one (COD 9007445) in space group C2/c, lies 68 meV per atom below the crystal."]}, "run_times": {"this_property": ["r²SCAN+SOC single point with band energies, 3 runs (24 atoms, 32 k-points): from 31 s (bands at 32 k-points) to 58 s (bands at 83 k-points) on 16 vCPUs (AMD EPYC), summing to 2.1 min.", "r²SCAN+SOC single point with band energies, 2 runs (24 atoms, 32 k-points, bands at 183 k-points): 97 s to 2.5 min each on 16 vCPUs (Intel Xeon).", "BoltzTraP2, band interpolation and Boltzmann transport, 3 runs (24 atoms, 34 bands): from 30 s (254 irreducible k-points) to 40 s (468 irreducible k-points) on 4 vCPUs (AMD EPYC), summing to 1.8 min.", "Together these used 1.8 vCPU-hours."]}}